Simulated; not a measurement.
{"formula": "Ba2Sr2As2O", "space_group": "I4/mmm", "property": "Bader charges", "method": {"name": "r²SCAN+rVV10, with Bader's analysis of the density", "program": "our DFT code", "known_error": "In our tests on over 100 crystals, our DFT code's and VASP's mean charges of an element differed by 0.01 e in the median, and by about 0.3 e at most, in perchlorates, where our DFT code's match a calculation with all the electrons."}, "notes": ["A Bader charge is not an oxidation state: in a salt it's usually smaller, and in an alloy it also counts how the atoms share the space.", "Our own script averages the atoms' charges, and gives any maximum of the density on a bond between two like atoms of a non-metal or metalloid to those atoms."], "caution": "The crystal's structure or ground state is in some doubt; see the notes after the results.", "values": {"mean_charges_e": {"Ba": 1.33, "Sr": 1.41, "As": -1.98, "O": -1.52}, "mean_basin_volumes_Å3": {"Ba": 30.2, "Sr": 18.4, "As": 45.8, "O": 16.0}}, "structure": {"cell": {"a": 4.904, "c": 17.041}, "sites": [["Ba", "4e", 0, 0, 0.1717], ["Sr", "4c", 0, 0.5, 0], ["As", "4e", 0, 0, 0.3691], ["O", "2a", 0, 0, 0]], "relaxed_in": "r²SCAN+rVV10", "starting_structure": "a calculated one, made by putting other elements into a structure from the Materials Project or the Crystallography Open Database and relaxing it with the learned potential PET-OMat"}, "ground_state": {"method": "r²SCAN+rVV10", "program": "our DFT code", "energy_above_hull_meV_per_atom": 0, "magnetic_order": "none"}, "notes_on_the_results": {"notes": ["The remaining notes are on the crystal's structure and ground state.", "At its size, the gap in r²SCAN+rVV10 is typically 20 to 40% too narrow, by our tests, and can be under half the real one."]}, "run_times": {"this_property": ["Our DFT code, r²SCAN+rVV10 single point with Bader charges (7 atoms, 243 k-points): 15 s on 4 vCPUs (AMD EPYC)."]}}